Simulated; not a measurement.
{"formula": "Na2Mg2US6", "space_group": "C2/m", "property": "Bader charges", "method": {"name": "r²SCAN, with Bader's analysis of the density", "program": "our DFT code", "known_error": "In our tests on over 100 crystals, our DFT code's and VASP's mean charges of an element differed by 0.01 e in the median, and by about 0.3 e at most, in perchlorates, where our DFT code's match a calculation with all the electrons."}, "notes": ["A Bader charge is not an oxidation state: in a salt it's usually smaller, and in an alloy it also counts how the atoms share the space.", "Our own script averages the atoms' charges, and gives any maximum of the density on a bond between two like atoms of a non-metal or metalloid to those atoms.", "The values leave out spin–orbit coupling.", "The remaining notes are on the crystal's structure and ground state.", "With spin–orbit coupling a gap in r²SCAN is usually too narrow, so it needn't be nearer the real one than the gap without."], "structure": {"cell": {"a": 6.503, "b": 11.194, "c": 7.041, "beta": 108.09}, "sites": [["Na", "4g", 0, 0.169, 0], ["Mg", "4h", 0, 0.3323, 0.5], ["U", "2c", 0, 0, 0.5], ["S", "4i", 0.2538, 0, 0.2865], ["S", "8j", 0.2353, 0.1638, 0.7165]], "relaxed_in": "r²SCAN", "starting_structure": "a calculated one from the Alexandria database"}, "values": {"mean_charges_e": {"Na": 0.87, "Mg": 1.71, "U": 2.22, "S": -1.23}, "mean_basin_volumes_Å3": {"Na": 9.4, "Mg": 5.7, "U": 17.1, "S": 32.5}}, "ground_state": {"method": "r²SCAN", "program": "our DFT code", "energy_above_hull_meV_per_atom": 56, "magnetic_order": "none"}, "notes_on_the_results": {"notes": ["The remaining notes are on the crystal's structure and ground state.", "At its size, the gap in r²SCAN is typically 20 to 40% too narrow, by our tests, and can be under half the real one."]}, "run_times": {"this_property": ["Our DFT code, r²SCAN single point with Bader charges (11 atoms, 180 k-points): 37 s on 4 vCPUs (Intel Xeon)."]}}